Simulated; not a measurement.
{"formula": "MnSiPO", "space_group": "Pmc2_1", "property": "band gap and magnetic moments under pressure", "method": {"name": "r²SCAN, from cells of slightly less and more volume with the shape and atoms relaxed, at 0 K", "program": "dft", "known_error": "In our tests of r²SCAN on nine mostly stiff crystals without moments, the gap's dE/d ln V was on average 1.0 eV from the measured one and its dE/dP 7 meV per GPa, though a soft crystal's error per GPa can be many times that, and those tests say nothing of a magnet's slopes."}, "notes": ["The remaining notes are on the crystal's structure and ground state.", "The crystal's relaxation began in space group Pmc2_1 with 8 atoms in the primitive cell, and didn't keep that symmetry.", "r²SCAN can choose the wrong magnetic order, or give one to a crystal that really has none."], "caution": "The crystal's structure or ground state is in some doubt; see the notes after the results.", "values": {"gap_slope_with_pressure_meV_per_GPa": -18.4, "gap_slope_with_log_volume_eV": 1.11, "least_direct_gap_slope_with_log_volume_eV": 2.34, "log_moment_slope_with_log_volume": 0.39, "hydrostatic_bulk_modulus_GPa": 60.4}, "structure": {"cell": {"a": 7.166, "b": 7.997, "c": 4.576}, "sites": [["Mn", "4c", 0.1845, 0.0921, 0.9958], ["Si", "2a", 0, 0.3748, 0.4109], ["Si", "2b", 0.5, 0.378, 0.4162], ["P", "4c", 0.2513, 0.2144, 0.4984], ["O", "2a", 0, 0.4416, 0.073], ["O", "2b", 0.5, 0.4377, 0.0746]], "relaxed_in": "r²SCAN", "starting_structure": "a calculated one from the Open Quantum Materials Database"}, "ground_state": {"method": "r²SCAN", "program": "dft", "energy_above_hull_meV_per_atom": 342, "band_gap_eV": 0.26, "magnetic_order": "antiferromagnetic"}, "notes_on_the_results": {"notes": ["With 1% less and more volume (steps of 0.01 in ln V), and the shape and atoms relaxed, in the same magnetic order, the pressure changes by +0.62 and −0.59 GPa, which is a bulk modulus of 60.4 GPa. Each 1% of volume changes a by 0.31%, b by 0.30% and c by 0.39%.", "The r²SCAN gap changes by −11 meV when squeezed and by +11 meV when stretched, so dE/d ln V is 1.11 eV and dE/dP is −18.4 meV per GPa.", "The least direct gap changes by −23 meV when squeezed and by +24 meV when stretched, so its dE/d ln V is 2.34 eV and its dE/dP is −38.8 meV per GPa.", "The integral of the spin density's size, which is 1.06 μB per atom, changes by −0.38% when squeezed and by +0.39% when stretched, so d ln m/d ln V is 0.39.", "The remaining notes are on the crystal's structure and ground state.", "Against the structure on which the magnetic orders were first compared, the lowest one's relaxation strains the crystal by up to 2.9% and shifts atoms by up to 0.46 Å.", "Without a U, the gap in r²SCAN of a compound with moments on an open d shell can be several times too narrow."]}, "run_times": {"this_property": ["r²SCAN relaxation in a fixed cell, 6 runs (32 atoms, 72 k-points, spin-polarised): from 43 s (1 step) to 2.1 min (5 steps) on 16 vCPUs (AMD EPYC), summing to 8.7 min.", "r²SCAN single point, 3 runs (16 atoms, 144 k-points, spin-polarised): 18 to 20 s each on 16 vCPUs (AMD EPYC), summing to 57 s.", "r²SCAN single point with band energies, 3 runs (16 atoms, 144 k-points, spin-polarised): from 30 s (bands at 158 k-points) to 46 s (bands at 179 k-points) on 16 vCPUs (AMD EPYC), summing to 2.0 min.", "Together these used 3.1 vCPU-hours."]}}